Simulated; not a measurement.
{"formula": "CdScNpO6", "space_group": "P-31c", "property": "effective masses", "method": {"name": "r²SCAN without spin–orbit coupling or phonons, as the bare bands' conductivity masses, averaged over each edge's carriers at 300 K", "program": "The DFT code and BoltzTraP2 26.3.1"}, "notes": ["A carrier's mass is the harmonic mean over directions.", "The distance to the next band is the least at one k-point, among the states within 0.1 eV of the edge.", "A density-of-states mass gives the effective density of states at 300 K, and can lie under the conductivity mass where a band isn't parabolic.", "Values are capped at 50 mₑ. A heavier mass is only rough, and the interpolation's noise can make it far too light.", "In reality an actinide's 5f bands are much changed by spin–orbit coupling and by correlation, which are left out, so the figures for any edge that is made of them are only a rough guide.", "The remaining notes are on the crystal's structure and ground state.", "Where empty 5f levels set the gap, that in r²SCAN can be far narrower than a hybrid functional's, and we haven't tested it against measurement.", "With spin–orbit coupling a gap in r²SCAN is usually too narrow, so it needn't be nearer the real one than the gap without."], "caution": "Some of these results are doubtful; see the notes after them.", "structure": {"cell": {"a": 5.508, "c": 9.25}, "sites": [["Cd", "2b", 0, 0, 0], ["Sc", "2c", "1/3", "2/3", 0.25], ["Np", "2d", "2/3", "1/3", 0.25], ["O", "12i", 0.0123, 0.3635, 0.6374]], "relaxed_in": "r²SCAN", "starting_structure": "a calculated one from the Alexandria database"}, "values": {"electron_mass_mₑ": "over 50", "electron_masses_by_direction_mₑ": {"in the ab plane": "over 50", "along c": "over 50"}, "electron_density_of_states_mass_mₑ": 29, "effective_density_of_conduction_states_at_300_K_per_cm3": 3.9e+21, "conduction_bottom_at": "Γ", "distance_to_the_next_conduction_band_eV": 0.0, "hole_mass_mₑ": 2.3, "hole_masses_by_direction_mₑ": {"in the ab plane": 1.9, "along c": 4.0}, "hole_density_of_states_mass_mₑ": 5.9, "effective_density_of_valence_states_at_300_K_per_cm3": 3.6e+20, "valence_top_at": "M", "distance_to_the_next_valence_band_eV": 0.0}, "ground_state": {"method": "r²SCAN", "program": "dft", "energy_above_hull_meV_per_atom": 77, "magnetic_order": "none"}, "notes_on_the_results": {"notes": ["Electrons, whose edge lies at Γ: 52 mₑ in the ab plane and 110 along c, with a harmonic mean of 64. Their density-of-states mass, with all bands and valleys, is 29.0 mₑ. At the edge's own wavevector, the next band lies 0.02 eV higher. Among the states within 0.1 eV of the edge, that vertical distance falls to zero.", "HSE06 puts the conduction bottom at A, so the electrons' masses may differ from these.", "The gap of these bands, 1.23 eV, is well under HSE06's with spin–orbit coupling, 2.58, so their edges may be other states than the real ones, or have other shapes."], "on_the_method": {"known_error": "We have no test on bands as narrow as its electrons', whose masses depend strongly on the functional, and whose real carriers often hop as small polarons."}}, "run_times": {"this_property": ["r²SCAN single point with band energies, 2 runs (18 atoms, 48 k-points): 29 s (bands at 46 k-points) and 34 s (bands at 40 k-points) on 4 vCPUs (Intel Xeon).", "r²SCAN single point with band energies, 3 runs (18 atoms, 48 k-points): from 9 s (bands at 193 k-points) to 37 s (bands at 320 k-points) on 16 vCPUs, summing to 83 s.", "BoltzTraP2, band interpolation and Boltzmann transport (18 atoms, 5 bands, 239 irreducible k-points): 5 s on 4 vCPUs (AMD EPYC).", "Together these used 27 vCPU-minutes."]}}